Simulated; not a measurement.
{"material": "A free film of monoclinic (P2₁/c) ZrO2 with (101) faces, 8 layers of cations thick, at its crystal's own lattice, with 2 × (H2O taken up) on each face of the cell", "series": ["A free film of monoclinic (P2₁/c) ZrO2 with (101) faces, 8 layers of cations thick, at its crystal's own lattice, with both faces ended alike. What changes is the ending.", "A free film of ZrO2 with faces that come from the fluorite cube's {110}, 8 layers of cations thick, at its crystal's own lattice, with 2 × (H2O taken up) on each face of the cell. What changes is the phase and its face.", "A free film of a compound in the phase monoclinic (P2₁/c) with (101) faces, 8 layers of cations thick, at its crystal's own lattice, with 2 × (H2O taken up) on each face of the cell. What changes is the compound.", "A free film of monoclinic (P2₁/c) ZrO2 with (101) faces, 8 layers of cations thick, at its crystal's own lattice, with n × (H2O taken up) on each face of the cell. What changes is the number n."], "method": "Plane-wave PAW DFT in VASP 6.6.1, with static nuclei and a 600 eV cutoff, on a neutral periodic film of Zr16O36H8 with 14 Å of vacuum and a dipole correction. It was cut from the crystal's r²SCAN+rVV10 structure (indexed on a cell of 5.130, 5.234 and 5.291 Å at 90.0°, 99.1° and 90.0°), with a face of 5.234 × 7.933 Å at 90.0°. Energies are on a 2×1 k-mesh that is shifted off Γ. Levels are on a 2×2 one with Γ, which can miss a band's edge, and so are HSE06's energies, as differences from r²SCAN+rVV10's. One-shot HSE06 is HSE06's energy and levels on r²SCAN+rVV10's orbitals, without self-consistency. There is no vibrational energy, substrate or electrode. The learned potential PET-MAD, with an electrostatic term of ours, relaxed 1170 arrangements of a face on 3 cuts of the crystal, with the inside held, and then 95 whole films. With its steps, r²SCAN+rVV10 relaxed 4 structures, and this is the lowest that keeps the phase. The others ended +0.14, +0.14 and +0.24 eV from it. No larger cell was searched, and no other phase unless the film fell into it. Every atom was free, with no symmetry. The other functionals' values are single points on that structure and on its crystal's. By our own marks, a film keeps its phase if at most a twentieth of its middle layers' bonds break, as few are new, and as vectors they lie within 0.42 Å of the crystal's on average. A bond that moves by over 1.2 Å counts as broken.", "known_errors": ["r²SCAN+rVV10's adsorption energies of water, with no vibrations, against 10 heats measured on oxides' powders: 39% off on average (our mark is 25%), and 10 are too large in size; the changes between them are 59% off (mark 50%), and 26 of 33 go the right way. This missed our marks.", "r²SCAN+rVV10's adsorption energies of water and ammonia, with no vibrations, against 6 from thermal desorption off single faces of TiO2 and MgO: 24% off on average (our mark is 25%), and 5 are too large in size; the changes between them are 40% off (mark 50%), and 6 of 6 go the right way. This met our marks.", "r²SCAN+rVV10's surface energies with water, against 7 measured on powders: 62% off on average (our mark is 25%), and 0 are too large in size; the changes between them are 92% off (mark 50%), and 13 of 17 go the right way. This missed our marks.", "The crystals' ionisation energies in HSE06, one-shot or self-consistent, against 9 from photoemission on oxides and GaN: 7% off on average (our mark is 10%), and 3 are too large in size; the changes between them are 71% off (mark 50%), and 24 of 27 go the right way. This missed our marks.", "A search with twice the effort, from another seed, found a lower form, by over 0.02 J/m², in 3 of 34 films with an ending or moved ions that keep their phase. The largest gain was 0.09 J/m², or 8% of their mean surface energy.", "The records give the forms so found, but a film with no such start may have missed as much.", "With hydrogen on the faces, the levels depend on which of several nearly tied arrangements is lowest. In 33 of our first 94 watered films with several forms, those within 0.1 eV of each other differed by over 0.5 eV in the vacuum's step, and by up to 1.9 eV, or 30% of an ionisation energy.", "In PBEsol, Quantum ESPRESSO's energies for each area differ from VASP's by 1.1% on average, in 82 of our bare films.", "On average over the 319 of our bare ZrO2 films that had both, one-shot HSE06 differs from self-consistent HSE06 by 0.2% in the energy for each area, +0.05 eV (+0.6%) in the ionisation energy and +0.12 eV (+2.4%) in the gap."], "thickness_at_the_crystal's_density_nm": 1.35, "r²SCAN+rVV10_phase": "Of the 84 bonds that its middle has as cut, it has broken 0, and it has made 0 new. As vectors they lie 0.16 Å from the crystal's. The coordination there is 6.6. So it keeps its phase.", "energies": {"about": "The film's energy over that of its crystal and the gases, for the area of its two faces, so it's their mean. The cell takes up 4 H2O, as free molecules at 0 K.", "surface_energy_J_per_m2": {"r²SCAN+rVV10": 0.43, "r²SCAN": 0.303, "PBEsol": 0.278, "LDA": 0.225, "one-shot HSE06": 0.297, "spread_as_percent_of_the_main_value": 48}, "the_compound's_usual_phase": "monoclinic (P2₁/c)", "the_film's_energy_over_that_phase's_crystal_and_the_gases_meV_per_cation": {"r²SCAN+rVV10": 139.2, "r²SCAN": 98.1, "PBEsol": 90.1, "LDA": 72.8, "one-shot HSE06": 96.1}, "coverage": "4.82 × (H2O taken up) per nm²", "energy_of_the_change_from_the_bare_film_eV": {"for": "each (H2O taken up)", "r²SCAN+rVV10": -1.943, "r²SCAN": -1.805, "PBEsol": -1.725, "LDA": -2.116, "one-shot HSE06": -1.655, "methods_agree_on_the_sign": "yes"}}, "r²SCAN+rVV10_stress": {"about": "The film's stress beyond its crystal's, as the mean of its two faces. It's positive where a face would shrink, and x is along the cell's first axis.", "surface_stress_N_per_m": {"xx": 1.02, "yy": -0.53, "xy": 0.01}}, "levels_eV": {"the_top's_vacuum_over_the_bottom's": {"r²SCAN+rVV10": 0.0, "r²SCAN": 0.0, "PBEsol": 0.0, "LDA": 0.0}, "about_the_edges": "Against the vacuum beside each face. The film's own edges are its last filled and first empty levels, wherever in the film they lie. The crystal's edges are those of the bulk, placed by the mean potential at the middle layers' cations, so they leave out surface states and confinement.", "the_film's_own_edges": {"r²SCAN+rVV10": {"top": {"ionisation_energy": 7.16, "electron_affinity": 2.64}, "bottom": {"ionisation_energy": 7.16, "electron_affinity": 2.64}, "gap": 4.52}, "one-shot HSE06": {"top": {"ionisation_energy": 7.93, "electron_affinity": 2.18}, "bottom": {"ionisation_energy": 7.93, "electron_affinity": 2.18}, "gap": 5.75}}, "the_crystal's_edges": {"r²SCAN+rVV10": {"top": {"ionisation_energy": 7.12, "electron_affinity": 2.98}, "bottom": {"ionisation_energy": 7.12, "electron_affinity": 2.98}, "gap": 4.14}, "one-shot HSE06": {"top": {"ionisation_energy": 7.86, "electron_affinity": 2.54}, "bottom": {"ionisation_energy": 7.86, "electron_affinity": 2.54}, "gap": 5.31}}, "change_in_the_crystal's_ionisation_energy_from_the_bare_film_as_the_faces'_mean": {"r²SCAN+rVV10": 0.92, "one-shot HSE06": 0.93, "methods_agree_on_the_sign": "yes"}}, "r²SCAN+rVV10_structure": {"about": "Coordinations are Hoppe's effective ones, with their weighted bond lengths. An anion's charge is Bader's, with its hydrogens'. A face's anions are those down to 1.2 Å under its outer layer of cations.", "space_group_within_0.05_A": "P2_1", "its_cut_leaves_two_like_faces": true, "the_crystal": {"coordination": 6.7, "bond_A": 2.143, "bader_charge_e": 2.67, "anions": ["4 O on 3 cations at 2.10 Å, -1.31 e", "4 O on 4 cations at 2.21 Å, -1.36 e"]}, "layers_of_cations_from_the_top": {"coordination": [5.8, 6.6, 6.6, 6.7, 6.7, 6.6, 6.6, 5.8], "bond_A": [2.089, 2.146, 2.139, 2.142, 2.142, 2.139, 2.147, 2.089], "bader_charge_e": [2.66, 2.68, 2.67, 2.68, 2.68, 2.67, 2.68, 2.66]}, "spacings_between_them_A": [1.594, 1.751, 1.674, 1.729, 1.674, 1.752, 1.594], "their_changes_from_the_crystal's_percent": [-5.6, 3.7, -0.9, 2.4, -0.9, 3.7, -5.6], "each_face's_anions_and_any_foreign_ones_inside": {"top": ["2 O on 3 cations at 2.11 Å, -1.31 e", "2 OH on 1 cation at 2.02 Å, -0.67 e", "2 OH on 2 cations at 2.16 Å, -0.69 e"], "bottom": ["2 O on 3 cations at 2.11 Å, -1.31 e", "2 OH on 1 cation at 2.02 Å, -0.66 e", "2 OH on 2 cations at 2.16 Å, -0.69 e"]}, "cell_A": [[5.234, 0.0, 0.0], [0.0, 7.933, 0.0], [0.0, 0.0, 30.2]], "fractional_positions": {"H": "0.5092 0.0150 0.7690; 0.2244 0.3344 0.7611; 0.7876 0.1349 0.7285; 0.2346 0.1010 0.7153; 0.7324 0.3186 0.2846; 0.2864 0.2845 0.2715; 0.7255 0.0833 0.2384; 0.0072 0.4042 0.2310", "O": "0.5843 0.9283 0.7509; 0.3716 0.2814 0.7480; 0.8177 0.2244 0.7071; 0.2639 0.6016 0.7030; 0.2074 0.0214 0.6908; 0.7509 0.6187 0.6885; 0.7065 0.9489 0.6500; 0.2548 0.3457 0.6483; 0.7483 0.3605 0.6327; 0.2949 0.7727 0.6313; 0.8064 0.6949 0.5937; 0.2452 0.0907 0.5928; 0.7562 0.1066 0.5765; 0.1880 0.5006 0.5763; 0.6870 0.4397 0.5369; 0.2570 0.8301 0.5363; 0.7460 0.8498 0.5198; 0.3176 0.2383 0.5191; 0.8173 0.1824 0.4809; 0.2461 0.5710 0.4802; 0.7567 0.5906 0.4637; 0.1863 0.9807 0.4631; 0.6876 0.9197 0.4237; 0.2552 0.3138 0.4236; 0.7439 0.3297 0.4073; 0.3053 0.7255 0.4063; 0.7933 0.6471 0.3687; 0.2474 0.0594 0.3673; 0.7538 0.0744 0.3517; 0.2045 0.4706 0.3500; 0.2494 0.8009 0.3115; 0.7058 0.3980 0.3091; 0.7622 0.8183 0.2970; 0.3163 0.1953 0.2930; 0.8715 0.1370 0.2518; 0.0815 0.4914 0.2491", "Zr": "0.5259 0.4059 0.6950; 0.4808 0.8171 0.6947; 0.9625 0.1357 0.6425; 0.0408 0.5801 0.6416; 0.5422 0.8798 0.5858; 0.4596 0.3181 0.5824; 0.9597 0.6217 0.5303; 0.0428 0.0576 0.5270; 0.5423 0.3632 0.4730; 0.4595 0.7992 0.4697; 0.9586 0.1025 0.4177; 0.0415 0.5407 0.4142; 0.5396 0.8402 0.3584; 0.4613 0.2842 0.3575; 0.9788 0.6026 0.3053; 0.0248 0.0137 0.3050"}}, "run_times": ["a crystal's r²SCAN+rVV10 relaxation in VASP, with steps from PET-MAD, 10 runs (12 to 24 atoms): 274 to 1,537 s each on 16 vCPUs (AMD EPYC, Intel Xeon).", "a search of the faces with the learned potential PET-MAD, 9 runs (48 to 60 atoms): 159 to 529 s each on 16 vCPUs (AMD EPYC, Intel Xeon).", "a film's r²SCAN+rVV10 relaxation in VASP, with steps from PET-MAD, 6 runs (48 to 60 atoms): 404 to 2,265 s each on 16 vCPUs (AMD EPYC, Intel Xeon).", "relaxations with the learned potential PET-MAD, 4 runs (48 to 60 atoms): 28 to 43 s each on 8 vCPUs (AMD EPYC, Intel Xeon).", "a film's single points in VASP, in r²SCAN+rVV10, r²SCAN, PBEsol and the LDA, with Bader's charges by critic2, 2 runs (48 to 60 atoms): 501 to 818 s each on 16 vCPUs (AMD EPYC, Intel Xeon).", "a film's one-shot HSE06 single point in VASP, after one in r²SCAN+rVV10, 2 runs (48 to 60 atoms): 1,119 to 1,406 s each on 16 vCPUs (AMD EPYC).", "a crystal's single points in VASP, in r²SCAN+rVV10, r²SCAN, PBEsol and the LDA, with Bader's charges by critic2 (12 atoms): 164 s on 8 vCPUs (Intel Xeon).", "a crystal's one-shot HSE06 single point in VASP, after one in r²SCAN+rVV10, 2 runs (12 atoms): 175 to 197 s each on 8 vCPUs (AMD EPYC, Intel Xeon).", "a crystal's single points in VASP, in r²SCAN+rVV10, r²SCAN, PBEsol and the LDA, with Bader's charges by critic2 (12 atoms): 179 s on 16 vCPUs (AMD EPYC).", "a film's HSE06 single point in VASP, after one in r²SCAN+rVV10 (48 atoms): 3,985 s on 32 vCPUs (AMD EPYC).", "a crystal's HSE06 single point in VASP, after one in r²SCAN+rVV10 (12 atoms): 811 s on 32 vCPUs (AMD EPYC).", "a crystal's r²SCAN+rVV10 relaxation in VASP, with steps from PET-MAD, 2 runs (12 atoms): 330 to 446 s each on 8 vCPUs (Intel Xeon).", "a molecule's r²SCAN+rVV10 relaxation in VASP, and its single points in the other functionals (3 atoms): 457 s on 16 vCPUs (AMD EPYC)."]}